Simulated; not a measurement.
{"formula": "CeCdSn2", "space_group": "P4/mmm", "property": "Bader charges", "method": {"name": "r²SCAN, with Bader's analysis of the density", "program": "our DFT code", "known_error": "In our tests on over 100 crystals, our DFT code's and VASP's mean charges of an element differed by 0.01 e in the median, and by about 0.3 e at most, in perchlorates, where our DFT code's match a calculation with all the electrons."}, "notes": ["A Bader charge is not an oxidation state: in a salt it's usually smaller, and in an alloy it also counts how the atoms share the space.", "Our own script averages the atoms' charges, and gives any maximum of the density on a bond between two like atoms of a non-metal or metalloid to those atoms.", "Electrons between the atoms, as in an electride, count as an atom's unless the density has a maximum there.", "The values leave out spin–orbit coupling.", "The remaining notes are on the crystal's structure and ground state.", "r²SCAN leaves the 4f electron of trivalent Ce at the Fermi level, which can make an insulator a metal. A partly filled 4f shell has several states in r²SCAN, and a calculation can end in one that is up to 0.1 eV per atom above the lowest.", "r²SCAN can give a metal moments that are too large, or that the real one lacks, and can choose the wrong order."], "caution": "The crystal's structure or ground state is in some doubt; see the notes after the results.", "structure": {"cell": {"a": 4.804, "c": 4.475}, "sites": [["Ce", "1a", 0, 0, 0], ["Cd", "1c", 0.5, 0.5, 0], ["Sn", "2e", 0, 0.5, 0.5]], "relaxed_in": "r²SCAN", "starting_structure": "a calculated one from the Open Quantum Materials Database"}, "values": {"mean_charges_e": {"Ce": 1.27, "Cd": -0.15, "Sn": -0.56}, "mean_basin_volumes_Å3": {"Ce": 22.1, "Cd": 23.5, "Sn": 28.9}}, "ground_state": {"method": "r²SCAN", "program": "our DFT code", "energy_above_hull_meV_per_atom": 0, "magnetic_order": "antiferromagnetic", "kind_of_order_is_decided_in_this_method": false}, "notes_on_the_results": {"notes": ["The remaining notes are on the crystal's structure and ground state.", "The magnetic order is undecided, since the lowest states are too close to rank with confidence."]}, "run_times": {"this_property": ["Our DFT code, r²SCAN single point with Bader charges (8 atoms, 1,000 k-points, spin-polarised): 97 s on 16 vCPUs (Intel Xeon)."]}}